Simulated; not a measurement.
{"material": "amorphous Si₅₄Ge₄₆ oxide", "family": "silicate glasses and oxynitrides", "design": {"base": "Si", "second": "Ge", "second_percent": 46, "third": null, "third_percent": 0, "fourth": null, "fourth_percent": 0, "nitrogen": 0}, "nominal_atomic_percent": {"Ge": 15.33, "O": 66.67, "Si": 18.0}, "method": "One cell of this glass, which learned potentials quenched from the melt and DFT then relaxed. One cell's values scatter about the glass's. Springs kept the hot anions from pairing. So fast a quench leaves more disorder than a real glass has, and the composition may really crystallise or unmix. VASP then calculated the cells in r²SCAN+rVV10 at one k-point, without spin. A cell counts as relaxed if no force is over 0.15 eV/Å. A learned potential proposes how the ions follow a strain or a field, and directions in which it slides are pinned. That can leave one cell's modulus a fifth too high. The moduli are Voigt's averages, an upper bound. Neighbours are counted within 1.32 times the cation's usual distance to its three nearest anions, and their means are over the cations. The mean bond length averages each kind of bond's median. The formation energy is from the elements' crystals and molecules, whose runs had their own cutoff and k-meshes, with no correction. The electrons' responses are plain r²SCAN's. The spectrum is of independent electrons on a finer mesh, with the empty bands raised by HSE06's shift. Tauc's line is fitted where α is 30,000 to 200,000 per cm, and no gap is given where it ends well below the cells' lowest transitions. The index is at 633 nm, from ε∞ in a finite field, with that spectrum's dispersion.", "check_against_measurements": {"summary": "Against measurements on dense films and bulk glasses of oxides and oxynitrides, this method's mean error, and its root-mean-square error in a change, were: density 1% low and 5% (45 cases); Young's modulus 18% low and 21% (29 cases); index 1% high and 3% (34 cases); dielectric constant κ 3% low and 37% (76 cases); Tauc gap 13% low and 23% (31 cases, and 1 with no value). Over amorphous materials of all sorts, they were 1% high and 2% for 50 bond lengths, and 1% high and 13% for 53 coordination numbers. No formation energy or thermal conductivity was compared.", "properties": {"density": {"bar": "met", "least_change_taken_as_resolved": "12%"}, "Young's modulus": {"bar": "missed, with an error in a change of 21% (23% among films), against a bar of 11% and 64% for predicting no change", "least_change_taken_as_resolved": "26%"}, "refractive index": {"bar": "missed, with an error in a change of 4.1% among films, against a bar of 3.5% and 19% for predicting no change", "least_change_taken_as_resolved": "7%"}, "dielectric constant κ": {"bar": "missed, with an error in a change of 37% (45% among films), against a bar of 15% and 90% for predicting no change", "least_change_taken_as_resolved": "57%"}, "Tauc gap": {"bar": "missed, with an error in a change of 23%, against a bar of 9% and 39% for predicting no change", "least_change_taken_as_resolved": "26%"}, "mean bond length": {"bar": "missed, with an error in a change of 2.7% among films, against a bar of 2% and 22% for predicting no change", "least_change_taken_as_resolved": "4%"}, "mean coordination number": {"bar": "missed, with an error in a change of 13% (15% among films), against a bar of 10% and 69% for predicting no change", "least_change_taken_as_resolved": "17%"}}}, "atoms_in_the_cell": {"Ge": 16, "O": 68, "Si": 18}, "density_g_per_cm3": 2.744, "youngs_modulus_gpa": 37.788, "mean_coordination": 4.029, "mean_bond_length_angstrom": 1.68, "formation_energy_ev_per_atom": -2.36, "bulk_modulus_gpa": 14.835, "shear_modulus_gpa": 17.568, "failures": [], "structure_from_the_learned_potential": {"cubic_cell_side_angstrom": 11.997, "positions_angstrom": {"Ge": [[9.196, 8.879, 5.49], [1.121, 10.568, 0.183], [5.248, 7.921, 6.906], [0.876, 3.495, 11.987], [0.671, 3.205, 4.222], [10.075, 1.85, 3.176], [3.203, 2.269, 7.827], [10.569, 1.906, 11.916], [3.503, 9.456, 4.978], [9.1, 11.367, 5.005], [1.472, 4.73, 6.773], [7.539, 2.525, 11.533], [3.704, 10.488, 1.802], [10.423, 11.29, 9.423], [8.558, 11.572, 11.29], [1.367, 11.765, 9.078]], "O": [[3.319, 6.892, 0.153], [3.542, 1.55, 6.288], [0.68, 3.418, 5.952], [11.987, 4.638, 3.504], [8.619, 8.181, 9.644], [2.028, 8.666, 5.416], [4.954, 11.677, 1.74], [1.209, 11.647, 10.811], [8.903, 2.615, 2.058], [5.009, 8.638, 5.339], [7.109, 1.618, 8.144], [7.013, 2.311, 5.605], [7.957, 9.987, 4.851], [11.717, 1.818, 3.867], [9.393, 2.915, 4.589], [7.13, 3.9, 3.548], [0.544, 5.44, 8.075], [6.618, 3.129, 10.23], [4.56, 0.586, 4.12], [7.829, 4.762, 5.931], [4.265, 2.231, 2.092], [10.927, 1.359, 1.494], [6.646, 1.437, 2.707], [10.266, 8.912, 2.316], [2.324, 3.097, 3.635], [8.649, 11.166, 9.537], [8.54, 0.289, 6.395], [10.235, 0.304, 11.006], [11.962, 2.44, 10.963], [11.463, 10.458, 0.637], [8.843, 10.303, 0.444], [1.452, 7.847, 8.871], [2.243, 10.361, 8.516], [9.406, 0.247, 3.562], [1.203, 6.132, 1.612], [6.792, 3.345, 0.874], [10.939, 9.657, 9.68], [9.0, 8.249, 7.081], [5.827, 0.13, 6.393], [3.579, 8.67, 10.153], [3.356, 4.649, 1.647], [10.266, 8.209, 11.712], [4.605, 2.193, 8.85], [5.639, 6.256, 6.56], [11.537, 4.248, 0.898], [1.996, 1.319, 8.658], [2.822, 3.96, 7.589], [9.495, 7.546, 4.413], [10.379, 10.223, 5.531], [1.894, 4.796, 11.427], [10.984, 7.12, 9.279], [7.376, 0.738, 11.723], [6.144, 4.081, 7.862], [3.508, 9.585, 3.255], [3.707, 8.265, 7.631], [7.734, 6.185, 8.146], [11.948, 7.628, 6.728], [1.634, 8.921, 11.876], [0.069, 7.652, 4.05], [9.233, 2.827, 11.249], [3.487, 10.966, 5.845], [1.857, 2.553, 1.081], [1.724, 6.047, 5.612], [11.676, 11.965, 8.464], [6.514, 8.529, 7.961], [4.176, 9.349, 0.577], [10.625, 6.383, 2.243], [2.154, 11.233, 1.414]], "Si": [[6.851, 5.305, 7.103], [3.183, 8.434, 11.694], [10.224, 9.44, 0.795], [10.633, 7.635, 3.264], [2.734, 8.818, 8.783], [7.95, 7.789, 8.215], [4.378, 0.309, 5.684], [7.138, 1.065, 6.618], [7.336, 2.864, 2.33], [0.939, 7.486, 5.419], [11.842, 5.345, 2.067], [7.925, 3.486, 4.927], [0.22, 7.024, 8.23], [5.107, 0.992, 2.677], [10.179, 8.259, 10.09], [2.953, 3.14, 2.139], [6.119, 2.752, 8.756], [2.48, 5.654, 0.719]]}}, "structure_relaxed_by_dft": {"cubic_cell_side_angstrom": 11.858, "positions_angstrom": {"Ge": [[9.04, 8.702, 5.474], [1.067, 10.486, 0.135], [5.125, 7.807, 6.761], [0.939, 3.409, 11.823], [0.749, 3.147, 4.177], [10.064, 1.78, 3.124], [3.182, 2.262, 7.748], [10.477, 1.867, 11.739], [3.381, 9.418, 4.89], [9.06, 11.2, 5.017], [1.447, 4.682, 6.737], [7.484, 2.618, 11.386], [3.676, 10.444, 1.719], [10.193, 11.154, 9.22], [8.376, 11.467, 11.132], [1.254, 11.596, 8.836]], "O": [[3.32, 6.835, 0.083], [3.659, 1.636, 6.204], [0.72, 3.334, 5.911], [0.039, 4.565, 3.448], [8.397, 8.1, 9.62], [1.902, 8.645, 5.347], [4.989, 11.568, 1.684], [1.061, 11.484, 10.564], [8.948, 2.677, 2.038], [4.889, 8.579, 5.217], [7.057, 1.618, 8.148], [7.053, 2.206, 5.577], [7.847, 9.872, 4.85], [11.72, 1.727, 3.779], [9.425, 2.839, 4.578], [7.162, 3.88, 3.586], [0.446, 5.327, 8.012], [6.542, 3.273, 10.113], [4.676, 0.562, 4.084], [7.861, 4.657, 5.985], [4.352, 2.257, 2.088], [10.821, 1.232, 1.433], [6.73, 1.444, 2.647], [10.037, 8.807, 2.348], [2.418, 3.092, 3.641], [8.415, 11.019, 9.385], [8.551, 0.219, 6.472], [10.061, 0.304, 10.797], [0.042, 2.348, 10.792], [11.304, 10.347, 0.692], [8.672, 10.229, 0.459], [1.352, 7.718, 8.838], [2.142, 10.196, 8.278], [9.356, 0.203, 3.561], [1.176, 6.08, 1.526], [6.806, 3.442, 0.901], [10.723, 9.535, 9.557], [8.81, 8.074, 7.062], [5.828, 0.068, 6.407], [3.535, 8.637, 9.965], [3.367, 4.647, 1.628], [10.101, 8.115, 11.635], [4.523, 2.131, 8.859], [5.637, 6.189, 6.34], [11.43, 4.137, 0.856], [1.913, 1.282, 8.432], [2.816, 3.965, 7.571], [9.288, 7.358, 4.393], [10.292, 9.992, 5.522], [1.935, 4.718, 11.24], [10.736, 6.984, 9.216], [7.246, 0.836, 11.56], [5.943, 3.988, 7.682], [3.317, 9.577, 3.17], [3.549, 8.006, 7.476], [7.5, 6.079, 8.178], [11.727, 7.53, 6.681], [1.618, 8.84, 11.737], [11.854, 7.528, 4.008], [9.184, 2.856, 11.069], [3.432, 10.909, 5.79], [1.916, 2.512, 1.1], [1.697, 6.005, 5.581], [11.434, 11.791, 8.203], [6.32, 8.439, 7.889], [4.177, 9.271, 0.538], [10.449, 6.259, 2.195], [2.176, 11.243, 1.25]], "Si": [[6.751, 5.213, 7.025], [3.169, 8.379, 11.511], [10.039, 9.362, 0.834], [10.419, 7.497, 3.235], [2.634, 8.674, 8.625], [7.735, 7.683, 8.202], [4.417, 0.326, 5.642], [7.138, 1.003, 6.646], [7.379, 2.905, 2.323], [0.865, 7.418, 5.377], [11.702, 5.261, 2.008], [7.963, 3.408, 4.944], [0.118, 6.907, 8.18], [5.191, 1.0, 2.638], [9.97, 8.152, 10.021], [3.018, 3.134, 2.134], [6.015, 2.743, 8.694], [2.482, 5.609, 0.664]]}}, "run_times": ["melt and quench on the learned potential PET-MAD-S 1.6 (with VASP's single points, to correct its pressure), 6 runs (99 to 102 atoms): 4,072 to 9,634 s each on 4 vCPUs (AMD EPYC, Intel Xeon).", "r²SCAN+rVV10 relaxation in VASP, 6 runs (99 to 102 atoms): 700 to 1,751 s each on 16 vCPUs (AMD EPYC, Intel Xeon).", "r²SCAN response to a field in VASP, 4 runs (99 to 102 atoms): 1,084 to 3,239 s each on 16 vCPUs (AMD EPYC, Intel Xeon).", "r²SCAN+rVV10 force constants in VASP, 4 runs (99 to 102 atoms): 1,017 to 2,217 s each on 16 vCPUs (AMD EPYC, Intel Xeon).", "r²SCAN+rVV10 elastic constants in VASP, 6 runs (99 to 102 atoms): 1,732 to 3,331 s each on 16 vCPUs (AMD EPYC, Intel Xeon).", "HSE06 levels in VASP, 4 runs (99 to 102 atoms): 198 to 327 s each on 16 vCPUs (AMD EPYC, Intel Xeon).", "r²SCAN optical spectrum in VASP, 4 runs (99 to 102 atoms): 533 to 1,272 s each on 16 vCPUs (AMD EPYC, Intel Xeon).", "r²SCAN response to a field in VASP (again, by damped steps, as the Born charges had missed their sum rule), 2 runs (99 atoms): 1,454 to 3,279 s each on 16 vCPUs (AMD EPYC, Intel Xeon)."]}